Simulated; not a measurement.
{"formula": "UMoO4", "space_group": "Cmmm", "property": "band gap", "method": {"name": "HSE06, without phonons or spin–orbit coupling", "program": "dft", "known_error": "We have no test on such magnets, and in our tests on four magnetic dioxides of actinides HSE06 missed the measured gap by 0.3 eV on average."}, "notes": ["The least direct gap is taken within one spin.", "Spin–orbit coupling, which is left out, splits a partly filled f shell, and may change this gap markedly.", "An atomic sphere holds only a third to three quarters of a 4d or 5d ion's spin.", "Coordinates of k are in the reciprocal axes of the conventional cell.", "The remaining notes are on the crystal's structure and ground state.", "The ground state's moments on uranium are the spins alone, without the orbital moments that spin–orbit coupling brings. The real moments on uranium, and their order, may be quite different, or they may vanish.", "The gap in r²SCAN+U may be too narrow, but a U on Mo or W can also open a gap in a crystal that is really a metal.", "r²SCAN+U can choose the wrong magnetic order, or give one to a crystal that really has none."], "caution": "Some of these results are doubtful; see the notes after them.", "values": {"band_gap_eV": 1.34, "gap_type": "indirect", "valence_top_at": "zone-boundary point k = (0, 1, 0)", "conduction_bottom_at": "zone-boundary point k = (0, 0, 0.5)", "least_direct_gap_eV": 1.6, "least_direct_gap_at": "zone-boundary point k = (0, 1, 0.5)", "band_gap_with_spin_orbit_eV": null, "sizes_of_the_largest_moments_within_atomic_spheres_μB": {"Mo": 1.71, "U": 0.98}}, "structure": {"cell": {"a": 6.799, "b": 6.878, "c": 3.474}, "sites": [["U", "2a", 0, 0, 0], ["Mo", "2c", 0.5, 0, 0.5], ["O", "4g", 0.3102, 0, 0], ["O", "4j", 0, 0.1932, 0.5]], "relaxed_in": "r²SCAN+U (U = 1 eV on uranium and 2.7 eV on Mo)", "starting_structure": "a calculated one from the Alexandria database"}, "ground_state": {"method": "r²SCAN+U", "program": "dft", "energy_above_hull_meV_per_atom": 18, "band_gap_eV": 1.01, "band_gap_with_spin_orbit_eV": 1.07, "magnetic_order": "ferromagnetic"}, "notes_on_the_results": {"notes": ["Both edges belong to the majority spin.", "HSE06 can hold up moments and open a false gap in a compound of a 4d or 5d metal that is really a metal, as many ruthenates and molybdates are.", "HSE06 with spin–orbit coupling isn't set up here for magnets. The change that the coupling makes in r²SCAN+U would leave a gap of 1.40 eV, but what it does to this partly filled shell there needn't hold in HSE06.", "The remaining notes are on the crystal's structure and ground state.", "The crystal lies 18 meV per atom above another structure of this formula, one built by analogy with a form of CrUO₄, in space group Pbcn.", "A U works against bonds between atoms of Mo or W, and favours moments in their place. In this crystal, atoms of Mo or W have moments, and their polyhedra share edges or faces. Not all such neighbours really bond. But if these do, their moments, their couplings and the gap may be false, and a form with shorter bonds may be more stable. An oxide may also seem much more stable than it is: of 36 with such moments, the U lowered the energy above the hull in 28, and by over 100 meV per atom in 11."]}, "run_times": {"this_property": ["HSE06 single point with band energies, 2 runs (6 atoms, 90 k-points, bands at 6 k-points, spin-polarised): 91 to 97 s each on 16 vCPUs (Intel Xeon).", "PBEsol+U single point, 2 runs (6 atoms, 45 k-points, spin-polarised): 8 to 12 s each on 4 vCPUs (Intel Xeon).", "PBEsol+U search for the lowest filling of the orbitals (6 atoms, 45 k-points, spin-polarised, light settings): 9 s on 4 vCPUs (Intel Xeon).", "Together these used 52 vCPU-minutes."]}}